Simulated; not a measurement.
{"formula": "Li2MoO3(TeO3)", "space_group": "P2_1/c", "property": "the gap in a hybrid whose exact exchange follows the crystal's screening at every distance", "method": {"name": "a range-separated dielectric-dependent hybrid, starting from the crystal as relaxed in r²SCAN", "program": "dft", "run_in": "DD-RSH-CAM with spin–orbit coupling", "in_general": "DD-RSH-CAM (Chen et al., 2018, Phys. Rev. Materials 2, 073803) has full exact exchange at short range, and at long range a share 1/ε∞, by r²SCAN. Elements beyond Ni bring spin–orbit coupling, except beside some lanthanides. Zero-point motion is omitted. On 37 semiconductors without O or Cu, at measured cells, its mean error was 0.16 eV, and plain HSE06's 0.22. Many oxides' gaps are 0.5 to 1 eV too wide. The DFT code gives the permittivity, the screening and the levels. Our own scripts fit the range, and find the band edges, taking levels between the k-mesh's points from a like hybrid of shorter range.", "caveats": ["Where a band edge is made of d levels whose shell isn't full, DD-RSH-CAM's gap can be far too wide: by 1 to 3 eV in the monoxides from MnO to NiO (Liu et al., 2020, J. Phys.: Condens. Matter 32, 015502). In our tests it is 0.7 eV too wide in TiO₂, whose shell is empty, and in LiCoO₂, whose cobalt has no moment, it is 6.5 eV where HSE06 gives 4.2."]}, "notes": ["The DFT code calculated the crystal as relaxed in r²SCAN, with no atom moved, and made its orbitals self-consistent in the dielectric-dependent hybrid DD-RSH-CAM. Here its share of exact exchange falls from 100% at short range to 25.4% at long range, and the rest is PBE's. The share is half way down when two electrons are 0.35 Å apart.", "Where a band edge is made of d levels whose shell isn't full, DD-RSH-CAM's gap can be far too wide: by 1 to 3 eV in the monoxides from MnO to NiO (Liu et al., 2020, J. Phys.: Condens. Matter 32, 015502). In our tests it is 0.7 eV too wide in TiO₂, whose shell is empty, and in LiCoO₂, whose cobalt has no moment, it is 6.5 eV where HSE06 gives 4.2."], "values": {"band_gap_by_DD-RSH-CAM_in_eV": 5.43, "excess_of_the_least_direct_gap_over_the_band_gap_by_DD-RSH-CAM_in_eV": 0.07, "electronic_permittivity_by_r²SCAN": 3.93, "inverse_range_of_the_screening_in_Å⁻¹": 1.35}, "structure": {"cell": {"a": 5.378, "b": 13.071, "c": 8.437, "beta": 124.49}, "sites": [["Li", "4e", 0.0335, 0.0685, 0.2348], ["Li", "4e", 0.2606, 0.1458, 0.0169], ["Mo", "4e", 0.4736, 0.0892, 0.7545], ["Te", "4e", 0.1845, 0.7081, 0.9351], ["O", "4e", 0.1661, 0.055, 0.7675], ["O", "4e", 0.1943, 0.691, 0.71], ["O", "4e", 0.2179, 0.2495, 0.6908], ["O", "4e", 0.3025, 0.0209, 0.1627], ["O", "4e", 0.3107, 0.091, 0.5078], ["O", "4e", 0.3329, 0.6553, 0.4652]], "relaxed_in": "r²SCAN", "starting_structure": "a measured one from the Crystallography Open Database"}, "notes_on_the_results": {"notes": ["The share at long range is the inverse of the electronic permittivity, which by perturbation theory in r²SCAN is 3.93, the mean of the principal values 3.56, 3.85 and 4.38.", "The inverse range, μ = 1.35 Å⁻¹, is fitted to the screening, as calculated at 2036 wavevectors in the random-phase approximation on r²SCAN's bands.", "Band gap in DD-RSH-CAM, with spin–orbit coupling: 5.43 eV, indirect, from Γ to the zone-boundary point k = (0, 0.5, 0.5). The least direct gap is 5.50 eV, at Γ. Without the coupling the band gap is 5.45 eV. The change that the coupling makes was found on a coarser k-mesh. Here k is in the reciprocal axes of the conventional cell."]}, "run_times": {"this_calculation": ["r²SCAN DFPT permittivity and Born charges with their ground state (40 atoms, 20 k-points, further k-points of its own for the field's response): 23 s on 16 vCPUs (AMD EPYC).", "RPA@r²SCAN dielectric matrix at one q-point with its ground state (40 atoms, 2 k-points, 2,039 empty bands, 150 eV screening cutoff): 69 s on 16 vCPUs (AMD EPYC).", "DD-RSH-CAM single point, 2 runs (40 atoms): 2.0 min (8 k-points) and 3.0 min (12 k-points) on 16 vCPUs (Intel Xeon).", "DD-RSH-CAM's screened stand-in single point with band energies, 2 runs (40 atoms): 7.8 min (8 k-points, bands at 5 k-points) and 8.4 min (12 k-points, bands at 7 k-points) on 16 vCPUs (Intel Xeon).", "r²SCAN+SOC single point with band energies (40 atoms, 12 k-points, with a search for the band edges over many further k-points): 20 s on 16 vCPUs (AMD EPYC).", "DD-RSH-CAM+SOC single point (40 atoms, 8 k-points): 12 min on 32 vCPUs (AMD EPYC).", "DD-RSH-CAM's screened stand-in+SOC single point with band energies (40 atoms, 8 k-points, bands at 1 k-point): 14 min on 32 vCPUs (AMD EPYC).", "Together these used 20 vCPU-hours."]}}